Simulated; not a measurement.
{"formula": "CsYTeSe", "space_group": "R3m", "property": "Bader charges", "method": {"name": "r²SCAN+rVV10, with Bader's analysis of the density", "program": "our DFT code", "known_error": "In our tests on over 100 crystals, our DFT code's and VASP's mean charges of an element differed by 0.01 e in the median, and by about 0.3 e at most, in perchlorates, where our DFT code's match a calculation with all the electrons."}, "notes": ["A Bader charge is not an oxidation state: in a salt it's usually smaller, and in an alloy it also counts how the atoms share the space.", "Our own script averages the atoms' charges, and gives any maximum of the density on a bond between two like atoms of a non-metal or metalloid to those atoms.", "The values leave out spin–orbit coupling.", "The remaining notes are on the crystal's structure and ground state.", "The gap in r²SCAN+rVV10 is typically 20 to 30% too narrow, by our tests.", "With spin–orbit coupling a gap in r²SCAN+rVV10 is usually too narrow, so it needn't be nearer the real one than the gap without."], "values": {"mean_charges_e": {"Cs": 0.76, "Y": 1.93, "Te": -1.3, "Se": -1.39}, "mean_basin_volumes_Å3": {"Cs": 38.6, "Y": 16.1, "Te": 46.4, "Se": 40.4}}, "structure": {"cell": {"a": 4.331, "c": 26.116}, "sites": [["Cs", "3a", 0, 0, 0], ["Y", "3a", 0, 0, 0.1596], ["Te", "3a", 0, 0, 0.5617], ["Se", "3a", 0, 0, 0.769]], "relaxed_in": "r²SCAN+rVV10", "starting_structure": "a calculated one from the Alexandria database"}, "ground_state": {"method": "r²SCAN+rVV10", "program": "our DFT code", "energy_above_hull_meV_per_atom": 34, "magnetic_order": "none"}, "run_times": {"this_property": ["Our DFT code, r²SCAN+rVV10 single point with Bader charges (4 atoms, 338 k-points): 12 s on 4 vCPUs (Intel Xeon)."]}}